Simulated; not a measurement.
{"formula": "GdHoO2Se", "space_group": "P3m1", "property": "Bader charges", "method": {"name": "r²SCAN, with Bader's analysis of the density", "program": "our DFT code", "known_error": "In our tests on ten compounds of lanthanides with 4f in the core, our DFT code's charge on the lanthanide was 0.03 to 0.08 e higher than VASP's, and no other element's differed by more."}, "notes": ["A Bader charge is not an oxidation state: in a salt it's usually smaller, and in an alloy it also counts how the atoms share the space.", "Our own script averages the atoms' charges, and gives any maximum of the density on a bond between two like atoms of a non-metal or metalloid to those atoms.", "The remaining notes are on the crystal's structure and ground state.", "Ho is calculated as trivalent, with its 4f electrons held in the core, so their moment and levels are left out. Its PAW file is pslibrary's, regenerated with an added f projector that was set by agreement with VASP.", "The gap in r²SCAN is usually too narrow, but the 4f levels that are left out, above all Pr's and Tb's, can really lie inside a wide gap, and make the real one narrower still.", "r²SCAN can choose the wrong magnetic order, or give one to a crystal that really has none."], "structure": {"cell": {"a": 3.846, "c": 6.816}, "sites": [["Gd", "1a", 0, 0, 0], ["Ho", "1b", "1/3", "2/3", 0.4187], ["O", "1a", 0, 0, 0.3393], ["O", "1b", "1/3", "2/3", 0.0892], ["Se", "1c", "2/3", "1/3", 0.7061]], "relaxed_in": "r²SCAN", "starting_structure": "a calculated one from the Open Quantum Materials Database"}, "values": {"mean_charges_e": {"Gd": 2.04, "Ho": 2.09, "O": -1.4, "Se": -1.33}, "mean_basin_volumes_Å3": {"Gd": 15.3, "Ho": 14.1, "O": 14.2, "Se": 29.6}}, "ground_state": {"method": "r²SCAN", "program": "our DFT code", "energy_above_hull_meV_per_atom": 4, "magnetic_order_without_the_4f_moments_of_Ho": "antiferromagnetic"}, "run_times": {"this_property": ["Our DFT code, r²SCAN single point with Bader charges (20 atoms, 144 k-points, spin-polarised): 51 s on 16 vCPUs (Intel Xeon)."]}}